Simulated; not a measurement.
{"formula": "NiGaCrO4", "space_group": "P4_122", "property": "band gap", "method": {"name": "HSE06, without phonons or spin–orbit coupling", "program": "dft", "known_error": "In our tests on 44 magnetic insulators of 3d metals, HSE06 missed the measured gap, mostly an edge of absorption, by 0.7 eV on average, and was usually too wide."}, "notes": ["Whether the gap is direct is judged in the zone of the magnetic cell, which is twice as large as the crystal's primitive cell and folds its bands.", "Excitations within a partly filled d shell can absorb light far below this gap.", "The remaining notes are on the crystal's structure and ground state.", "r²SCAN+U can choose the wrong magnetic order, or give one to a crystal that really has none."], "structure": {"cell": {"a": 5.854, "c": 8.258}, "sites": [["Ni", "4a", 0, 0.247, 0], ["Ga", "4c", 0.2503, 0.2503, 0.375], ["Cr", "4b", 0.5, 0.2481, 0], ["O", "8d", 0.0121, 0.2583, 0.7508], ["O", "8d", 0.2579, 0.4904, 0.9912]], "relaxed_in": "r²SCAN+U (U = 2.4 eV on Ni and 1 eV on Cr)", "starting_structure": "a calculated one from the Open Quantum Materials Database"}, "values": {"band_gap_eV": 4.47, "gap_type": "indirect", "least_direct_gap_eV": 4.54, "sizes_of_the_largest_moments_within_atomic_spheres_μB": {"Cr": 2.45, "Ni": 1.7}}, "ground_state": {"method": "r²SCAN+U", "program": "dft", "energy_above_hull_meV_per_atom": 0, "band_gap_eV": 3.26, "magnetic_order": "antiferromagnetic"}, "run_times": {"this_property": ["HSE06 single point with band energies (56 atoms, 8 k-points, bands at 2 k-points, spin-polarised): 71 s on 32 vCPUs (AMD EPYC)."]}}